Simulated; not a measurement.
{"formula": "Ca2Pt4Zn3Ga", "space_group": "P-4m2", "property": "relaxed structure and formation energy", "method": {"name": "r²SCAN", "program": "our DFT code", "known_error": "On alloys and other crystals with few anions or none in our tests, it missed measured formation enthalpies by 0.05 eV per atom and volumes by 1.5% on average. Its competing phases and elements may have used any of our builds. Put on one zero, their energies agreed within 0.13 meV per atom in nine of ten, but about one magnetic run in fifty ended in another state."}, "notes": ["A learned potential took the relaxation's first steps, and DFT finished it. No distortion of lower symmetry was looked for, except any that an order of spins or orbitals brings, so the crystal may be unstable against one.", "The values with spin–orbit coupling rest on a further run, with no atom moved. All the others leave it out. In our tests on six compounds, our DFT code and VASP differed by 0.01 eV per atom on average in the coupling's effect on the formation energy.", "The hull is built from a list of measured and predicted phases of these elements, in the same method. Most of those were relaxed by a learned potential and then loosely by DFT, which in a few left the potential's cell as it was.", "In our tests the cohesive energies of 22 transition metals missed by 0.4 eV per atom on average, and a compound carries its elements' errors in proportion.", "The states at the Fermi level are averaged over about 0.1 eV.", "A label such as Pt1 counts that element's sites, in the structure's order.", "The formation energy is relative to fcc Ca, fcc Pt, hcp Zn and α-Ga.", "Our list of phases has no other structure of this formula, so none was compared."], "values": {"formation_energy_eV_per_atom": -0.807, "energy_above_hull_meV_per_atom": 38, "cohesive_energy_eV_per_atom": 4.22, "band_gap_eV": 0.0, "states_at_fermi_level_per_eV_per_atom": 0.33, "unenhanced_sommerfeld_coefficient_mJ_per_K2_per_mol_of_atoms": 0.77, "density_g_per_cm3": 10.12, "volume_Å3_per_atom": 18.48, "magnetic_order": "none", "formation_energy_with_spin_orbit_eV_per_atom": -0.777, "band_gap_with_spin_orbit_eV": 0.0, "states_at_fermi_level_with_spin_orbit_per_eV_per_atom": 0.33, "dimensions_of_bonding": 3, "is_polar": false, "nearest_neighbours_Å": {"Pt–Zn": 2.47, "Pt–Ga": 2.52, "Ca–Zn": 3.16}, "neighbours": {"Ca": "6 Zn (4 at 3.16 and 2 at 3.46 Å), 8 Pt (4 at 3.25 and 4 at 3.28 Å) and 2 Ga at 3.46 Å", "Pt1 and Pt2": "4 Zn at 2.52 Å, 4 Pt at 2.96 Å and 4 Ca at 3.28 Å [distorted cuboctahedron]", "Pt3": "3 Zn (1 at 2.47 and 2 at 2.52 Å), 2 Ga at 2.52 Å and 4 Ca at 3.25 Å", "Zn1": "4 Pt at 2.52 Å, 4 Ga at 2.96 Å and 4 Ca at 3.46 Å [distorted cuboctahedron]", "Zn2": "5 Pt (1 at 2.47 and 4 at 2.52 Å) and 4 Ca at 3.16 Å", "Ga": "4 Pt at 2.52 Å, 4 Zn at 2.96 Å and 4 Ca at 3.46 Å [distorted cuboctahedron]"}, "lowest_mixture_of_other_formulas": [{"formula": "CaPt2Zn3", "space_group": "P6/mmm", "share_of_atoms": 0.4, "formation_energy_eV_per_atom": -0.729, "structure_is_by_analogy": true}, {"formula": "Ca2Pt4ZnGa3", "space_group": "P-4m2", "share_of_atoms": 0.333, "formation_energy_eV_per_atom": -0.927, "structure_is_from": "Alexandria"}, {"formula": "CaPt2Zn", "space_group": "R-3m", "share_of_atoms": 0.267, "formation_energy_eV_per_atom": -0.917, "structure_is_by_analogy": true}], "energy_above_that_mixture_meV_per_atom": 38}, "structure": {"cell": {"a": 4.179, "c": 10.578}, "sites": [["Ca", "2g", 0, 0.5, 0.2392], ["Pt", "1a", 0, 0, 0], ["Pt", "1b", 0.5, 0.5, 0], ["Pt", "2g", 0, 0.5, 0.6334], ["Zn", "1c", 0.5, 0.5, 0.5], ["Zn", "2g", 0, 0.5, 0.8666], ["Ga", "1d", 0, 0, 0.5]], "relaxed_in": "r²SCAN", "before_relaxation": {"source": "a calculated one from the Alexandria database", "space_group": "P-4m2", "cell": {"a": 4.175, "c": 10.89}, "sites": [["Ca", "2g", 0, 0.5, 0.24], ["Pt", "1a", 0, 0, 0], ["Pt", "1b", 0.5, 0.5, 0], ["Pt", "2g", 0, 0.5, 0.6359], ["Zn", "1c", 0.5, 0.5, 0.5], ["Zn", "2g", 0, 0.5, 0.8647], ["Ga", "1d", 0, 0, 0.5]]}}, "notes_on_the_results": {"notes": ["No lower state came from starting with parallel spins."]}, "run_times": {"relaxation_and_ground_state": ["The learned potential PET-MAD, first guess at the structure, which DFT may not use (10 atoms): 9 s on 4 vCPUs (AMD EPYC).", "Our DFT code, r²SCAN single point, 5 runs (10 atoms): from 10 s (196 k-points, light settings) to 26 s (486 k-points) on 4 vCPUs (AMD EPYC), summing to 87 s.", "Our DFT code, r²SCAN relaxation (10 atoms, 196 k-points, 5 steps): 27 s on 4 vCPUs (AMD EPYC).", "Our DFT code, r²SCAN relaxation (10 atoms, 486 k-points, 5 steps): 20 s on 16 vCPUs (AMD EPYC).", "Our DFT code, r²SCAN single point with band energies (10 atoms, 256 k-points, bands at 126 k-points): 29 s on 16 vCPUs (Intel Xeon).", "Our DFT code, r²SCAN single point with density of states (10 atoms, 147 k-points, 1,176-point k-mesh for the density of states): 27 s on 4 vCPUs (AMD EPYC).", "Our DFT code, r²SCAN+SOC single point with density of states (10 atoms, 147 k-points, 1,176-point k-mesh for the density of states): 35 s on 16 vCPUs (AMD EPYC).", "Together these used 32 vCPU-minutes."]}}